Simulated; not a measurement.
{"step": "CCHCHCHC* → CHCHCHC* + C*", "covered_by": "N*, 4 in the cell, or 3.9 a nm²", "face": "Ru(0001)", "about": "Part of a network of reactions for the thermal atomic layer deposition of Ru on itself. The slab was cut from the crystal at rev-vdW-DF2's lattice (a = 2.711, c = 4.276 Å), and is 6.4 Å thick, with its lowest 50% of atoms held. In rev-vdW-DF2's tests of this slab with Cl, CO and an adatom, a finer k-mesh than the energies' moved an energy of adsorption by up to 0.01 eV (0.5%), a wider cell (where the site was the same) by 0.01 eV (0.6%), and more held layers by 0.07 eV (3.3%), where the percentages are of those energies' mean size.", "method": "Plane-wave PAW DFT in our DFT code. rev-vdW-DF2 made the structures and vibrations, from starts that learned potentials proposed, and r²SCAN+rVV10, optB88-vdW and RPBE are single points on those structures. optB88-vdW is close kin to rev-vdW-DF2, so their agreement shows little. RPBE has no dispersion, so it binds large fragments too weakly, to the slab and to each other. A star marks what is adsorbed. Energies are electronic, with no zero-point energy unless they say so. PET-MAD ran with D3 dispersion. The slab is Ru64, with its lowest 32 atoms held, in a cell of 1.02 nm² by 22.5 Å, with a dipole correction. Its k-mesh is 2×2 shifted for structures and 3×3 shifted for energies, which are extrapolated from a Gaussian smearing of 0.2 eV. Each energy had a search for lower electronic states. rev-vdW-DF2's also tested for a magnet, and the other methods have spin only where it found one. In a bond or a structure the slab's atoms are marked (s) and the layer's (l), and z is from the slab's highest atom under the layer alone. Atoms count as bonded within 1.22 times the sum of their covalent radii plus 0.1 Å, and hollows of different stacking aren't told apart. Wavenumbers are with the slab held still, so by the reduced mass the stretch of a bond to one of its atoms is too low, by up to about half where that atom is much the lighter. The layer is held still too, so the stretch of a heavy atom's bond to one of its light atoms can be several times too low. The layer's copies are spectators, and whatever the equation names is added to them. Every structure has that same count, which stay whole on the slab but are arranged anew, and its energy is taken against the layer alone, as its own search arranged it, which needn't be the lowest way. What is added can squeeze the spectators into the rest of a small cell, which can cost more than on a wide face at this coverage. Only a metal atom that is added, bare or in a complex, may bond to spectators, and not if one of its ligands is their like. Any other bond to one counts as another species, and so as another step. Whether such a layer would form, or last at a process's temperature, isn't tested here. Each reactant and product is at its lowest found, in a cell of its own with the whole layer.", "the_layer_alone_in_rev-vdW-DF2": {"copies_by_their_bonds": {"N to 3 Ru": 4}}, "search": "The learned potential PET-MAD began 18 scans and 40 guesses with the bonds half made, tried tops in 80 further arrangements of the spectators, and refined the lowest. DFT tried 3 of its lowest paths, and a lower one may exist. Moves between sites, of the spectators too, are taken to be faster than the step.", "known_errors": ["Against 15 barriers of small molecules on Ru, Rh, Ir and NiAl, derived from measurements (three are those of functionals that match molecular beams, one of them RPBE), the mean absolute error was 0.41 eV (46% of the mean size) in rev-vdW-DF2, 0.50 (55%) in r²SCAN+rVV10, 0.35 (39%) in optB88-vdW and 0.16 (18%) in RPBE. On average rev-vdW-DF2 put the 7 from the gas 0.56 eV (77%) too low, the 5 splittings on the surface 0.29 eV (31%) too low and the 3 recombinations 0.28 eV (22%) too high. In rev-vdW-DF2, 29 differences between them of over 0.2 eV (0.87 on average) were 58% off, and 86% had the right sign. So rev-vdW-DF2 missed our pass mark (0.2 eV and 25%, with differences under 50% off and 85% right in sign). RPBE met it. Trends between faces are barely tested. No measured case had a halogen, a precursor or a large ligand, or was on Mo or a silicide.", "That check is of clean faces. Among spectators only two values were checked, water's binding among O on Ru and CO's barrier to burning among O on Rh (with 0.44 of a layer, against the measured 0.5), and the mean absolute error was 0.18 eV (20% of the mean size) in rev-vdW-DF2, 0.33 (37%) in r²SCAN+rVV10, 0.18 (21%) in optB88-vdW and 0.27 (30%) in RPBE. These are too few for a pass.", "A lower arrangement may exist. A fragment that is no step's reactant has seldom had such a start.", "Of 161 random states and tops on covered faces, a search twice as long from another seed found one lower by over 0.1 eV for 29 (18%), by 1.12 eV at most, and only a higher one for 25. It found one for 1 of the 2 that had none.", "In 14 random cases with no spin in the narrower cells, VASP's r²SCAN+rVV10 gave the saddles' heights over their two ends within 0.008 eV of this program's on average (1.0% of their mean size), and 0.04 eV at worst."], "outcome": "The top is a saddle that was converged on DFT's forces, with a negative curvature along its mode. DFT relaxations from its two sides gave the structures before and after it. Those could stop at 0.05 eV/Å, so either may be a shelf and no true minimum.", "top_above_the_reactants_eV": {"covered": {"rev-vdW-DF2": 1.86, "r²SCAN+rVV10": 1.92, "optB88-vdW": 1.84, "RPBE": 1.85, "range": "0.08 eV, 4% of their mean size (0.08 eV without RPBE)"}, "clean": {"rev-vdW-DF2": 1.68, "r²SCAN+rVV10": 1.73, "optB88-vdW": 1.66, "RPBE": 1.67}}, "top_above_the_products_eV": {"covered": {"rev-vdW-DF2": 0.77, "r²SCAN+rVV10": 0.87, "optB88-vdW": 0.64, "RPBE": 0.63, "range": "0.24 eV, 33% of their mean size (0.23 eV without RPBE)"}, "clean": {"rev-vdW-DF2": 1.37, "r²SCAN+rVV10": 1.51, "optB88-vdW": 1.25, "RPBE": 1.25}}, "reaction_energy_eV": {"covered": {"rev-vdW-DF2": 1.09, "r²SCAN+rVV10": 1.05, "optB88-vdW": 1.2, "RPBE": 1.22, "range": "0.17 eV, 15% of their mean size (0.15 eV without RPBE)", "signs": "agree"}, "clean": {"rev-vdW-DF2": 0.32, "r²SCAN+rVV10": 0.22, "optB88-vdW": 0.41, "RPBE": 0.42}}, "rise_of_the_top_from_the_clean_face_eV": {"rev-vdW-DF2": 1.16, "r²SCAN+rVV10": 1.31, "optB88-vdW": 1.18, "RPBE": 1.21, "range": "0.15 eV, 12% of their mean size (0.15 eV without RPBE)", "signs": "agree"}, "rates": {"about": "By transition-state theory, at kT/h over the highest in free energy of the top and the two sides, with no tunnelling, diffusion or count of equivalent paths. Where two fragments meet, a constant is per site, and is to be multiplied by both coverages. The adsorbate's atoms vibrate harmonically on a rigid slab, with imaginary modes and those under 50 cm⁻¹ raised to that, which understates the entropy of what is loosely bound. They leave out the layer's own vibrations and the entropy of its arrangements.", "°C": [200, 300, 400], "forward": {"rev-vdW-DF2_zero_point_change_to_the_top_eV": -0.08, "rev-vdW-DF2_prefactor_over_the_top_at_300_°C_per_s": "6.7e+12", "log10_rate_constant_per_s": {"rev-vdW-DF2": [-6.1, -2.8, -0.4], "r²SCAN+rVV10": [-6.8, -3.4, -0.9], "optB88-vdW": [-6.0, -2.6, -0.3], "RPBE": [-6.1, -2.7, -0.4], "range": [0.8, 0.8, 0.6], "range_without_RPBE": [0.8, 0.8, 0.6]}}, "backward": {"rev-vdW-DF2_zero_point_change_to_the_top_eV": 0.0, "rev-vdW-DF2_prefactor_over_the_top_at_300_°C_per_s": "1.1e+13", "log10_rate_constant_per_s": {"rev-vdW-DF2": [4.8, 6.2, 7.3], "r²SCAN+rVV10": [3.7, 5.3, 6.5], "optB88-vdW": [6.1, 7.4, 8.2], "RPBE": [6.2, 7.5, 8.3], "range": [2.5, 2.2, 1.8], "range_without_RPBE": [2.4, 2.1, 1.7]}}}, "in_rev-vdW-DF2": {"apart": {"CCHCHCHC*": "C to 3 Ru (×2); C to 1 Ru (×2)", "C*": "C to 3 Ru", "CHCHCHC*": "C to 3 Ru (×2); C to 1 Ru (×2)"}, "along_the_path": {"before": {"eV_against_the_top_on_the_structures_mesh": -1.86, "parting_C1–C2_Å": 1.42, "bonded": "C to 3 Ru (×2); C to 1 Ru (×2)"}, "top": {"eV_against_the_top_on_the_structures_mesh": 0.0, "parting_C1–C2_Å": 2.3, "bonded": "C to 3 Ru (×2); C to 1 Ru (×2)"}, "after": {"eV_against_the_top_on_the_structures_mesh": -0.34, "parting_C1–C2_Å": 2.85, "bonded": "C to 3 Ru (×2); C to 2 Ru; C to 1 Ru (×2)"}}, "at_the_top": {"bonds_to_the_slab_Å": {"C1–Ru(s)": [1.88, 1.94, 2.0], "C2–Ru(s)": [2.08], "C6–Ru(s)": [2.3], "C8–Ru(s)": [1.99, 2.01, 2.06]}, "own_bonds_Å": {"C2–H3": 1.1, "C2–C4": 1.37, "C4–H5": 1.1, "C4–C6": 1.45, "C6–H7": 1.1, "C6–C8": 1.42}, "bader_charge_e": -1.09, "bader_charges_e": {"C1": -0.52, "C2": -0.2, "H3": 0.06, "C4": 0.0, "H5": 0.05, "C6": -0.08, "H7": 0.06, "C8": -0.46}, "work_function_eV": {"the_layer_alone": 5.59, "with_it": 5.14}, "wavenumbers_cm-1": "193i 189 212 302 359 403 448 486 510 546 597 696 735 852 897 958 1121 1186 1252 1332 1444 3006 3024 3040", "to_the_nearest_spectators_Å": ["C4–N(l) 3.44", "H3–N(l) 3.56", "H7–N(l) 3.64"], "structure_Å": "C1 0.00 0.00 1.13; C2 0.46 2.06 2.04; H3 -0.37 2.46 2.63; C4 1.66 1.87 2.69; H5 1.77 2.31 3.69; C6 2.83 1.19 2.18; H7 3.76 1.36 2.74; C8 2.84 0.09 1.28; Ru(s) -1.31 -0.73 0.00; Ru(s) 1.46 -0.75 0.09; Ru(s) 0.06 1.67 0.04; Ru(s) 2.84 1.64 -0.07; Ru(s) 4.14 -0.72 0.00; N(l) 2.84 4.67 1.08; N(l) -2.53 4.83 1.08; N(l) 6.85 2.30 1.07"}}, "run_times": ["a search for a fragment's layers with the learned potential PET-MAD (84 atoms): 798 s on 16 vCPUs (AMD EPYC).", "anneals by molecular dynamics, and relaxations with a learned potential, and not DFT (68 atoms): 113 s on one shared H100.", "relaxations with a learned potential, and not DFT (68 atoms): 1 s on one shared H100.", "rev-vdW-DF2 relaxation of a slab in our DFT code, 5 runs (68 atoms): 31 to 75 s each on 16 vCPUs (AMD EPYC, Intel Xeon).", "rev-vdW-DF2 single point on a slab in our DFT code, with a search for lower electronic states, 3 runs (68 to 76 atoms): 22 to 863 s each on 16 vCPUs (AMD EPYC, Intel Xeon).", "a search for a fragment's poses with the learned potential PET-MAD (72 atoms): 224 s on 16 vCPUs (AMD EPYC).", "a search for a step's saddles with the learned potential PET-MAD, 2 runs (72 to 76 atoms): 347 to 466 s each on 16 vCPUs (AMD EPYC, Intel Xeon).", "a search for a fragment's poses among spectators with the learned potential PET-MAD (76 atoms): 171 s on 16 vCPUs (AMD EPYC).", "rev-vdW-DF2 search for a saddle and its ends in our DFT code, with the learned potential PET-MAD choosing the steps (76 atoms): 940 s on 16 vCPUs (AMD EPYC).", "r²SCAN+rVV10 single point on a slab in our DFT code, with a search for lower electronic states, 2 runs (68 to 76 atoms): 116 to 120 s each on 16 vCPUs (AMD EPYC).", "optB88-vdW single point on a slab in our DFT code, with a search for lower electronic states, 2 runs (68 to 76 atoms): 35 to 45 s each on 16 vCPUs (AMD EPYC).", "RPBE single point on a slab in our DFT code, with a search for lower electronic states, 2 runs (68 to 76 atoms): 26 to 125 s each on 16 vCPUs (AMD EPYC, Intel Xeon).", "rev-vdW-DF2 force constants of an adsorbate by finite differences in our DFT code, 2 runs (76 atoms): 334 to 683 s each on 16 vCPUs (AMD EPYC, Intel Xeon)."]}